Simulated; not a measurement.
{"formula": "Cs2KMnF6", "space_group": "I4/mmm", "property": "magnetic ground state among collinear orders", "method": {"name": "r²SCAN+U (U = 1.7 eV on Mn)", "program": "dft", "known_error": "On oxides and halides with a U in our tests, it told rightly whether a magnet has a net moment or is an antiferromagnet in 158 of 184, missed measured ordered moments by 0.3 μB on average, and gave an order to 10 of 11 that really have none. Its competing phases and elements may have used one too. Put on one zero, their energies agreed within 0.13 meV per atom in nine of ten, but about one magnetic run in fifty ended in another state."}, "notes": ["The moments are spins alone, and a site's is that within a sphere whose radius is about 0.4 of its atom's shortest bond.", "A label such as F1 counts that element's sites, in the structure's order.", "In our tests on five chlorides and bromides, the gap in r²SCAN with a U was up to 1.5 eV too narrow. We have tested no fluoride, whose gap may be several eV too narrow."], "caution": "Some of these results are doubtful; see the notes after them.", "structure": {"cell": {"a": 6.293, "c": 9.332}, "sites": [["Cs", "4d", 0, 0.5, 0.25], ["K", "2a", 0, 0, 0], ["Mn", "2b", 0, 0, 0.5], ["F", "4e", 0, 0, 0.2743], ["F", "8h", 0.2893, 0.2893, 0]], "relaxed_in": "r²SCAN+U (U = 1.7 eV on Mn)", "starting_structure": "a calculated one from the Materials Project"}, "values": {"magnetic_order": "ferromagnetic", "kind_of_order_is_decided_in_this_method": false, "net_moment_μB_per_formula_unit": 4.0, "magnetisation_T": 0.25, "site_moments_μB": {"Mn": 3.31, "F1": 0.06}, "list_of_orders": [{"order": "spins opposed in all of the Mn–Mn pairs at 6.29 Å and half at 6.45 Å", "energy_meV_per_magnetic_atom": -0.1}, {"order": "spins opposed in half of the Mn–Mn pairs at 6.29 Å and half at 6.45 Å", "energy_meV_per_magnetic_atom": 0.0}, {"order": "spins opposed in none of the Mn–Mn pairs at 6.29 Å and all at 6.45 Å", "energy_meV_per_magnetic_atom": 0.0}, {"order": "parallel spins", "energy_meV_per_magnetic_atom": 0}]}, "ground_state": {"method": "r²SCAN+U", "program": "dft", "energy_above_hull_meV_per_atom": 0}, "notes_on_the_results": {"notes": ["By their coarse meshes of k-points, the list's energies can be several meV off.", "The lowest orders that were compared lie within 1 meV per magnetic atom of each other, so in this method the crystal would order only below about 10 K, if at all, unless other pairs of spins couple more strongly.", "The magnetic order is undecided, since the lowest states are too close to rank with confidence. One of them has opposed spins and no net moment, and the values are for another.", "No state is clearly lower than this one, of those found from four collinear starts. The list's distances and energies, per Mn, are from rougher runs with fewer k-points, on the structure relaxed from parallel spins. With the full k-points, and relaxed only where that promised a gain, the best other state lies 0.1 meV per Mn lower. That is so slight that parallel spins are shown by convention. In the rougher runs, an opposed order at 0.0 meV per Mn has a gap in r²SCAN+U that is 0.13 eV wider than parallel spins'.", "The electrons with a U may settle in several states, and this is the lowest that a search found in this cell."]}}